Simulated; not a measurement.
{"formula": "NdVO4", "space_group": "I4_1/amd", "property": "the band gap in LAK, TASK, mTASK or HLE17, semilocal stand-ins for a hybrid", "method": {"name": "a meta-GGA made for gaps, starting from the crystal as relaxed in r²SCAN", "program": "VASP 6.6.1", "settings": {"functional": "HLE17"}, "run_in": "HLE17", "in_general": "Each meta-GGA is self-consistent on the ground state's structure and magnetic order, without spin–orbit coupling. In our tests against measured gaps, mean errors for s–p semiconductors and wide-gap insulators were: TASK +0.1 and −0.5 eV, mTASK +0.4 and +0.5, LAK −0.2 and −2.4, HLE17 −0.3 and −1.7, and r²SCAN −0.6 and −2.5. All were low for oxides with empty d shells, and TASK averaged −0.7 in oxides and fluorides. VASP gives the levels, and our own scripts find the band edges. Any check in GPAW calls Libxc through a wrapper of our own for LAK and HLE17, and makes some of its PAW files afresh.", "caveats": ["HLE17's authors scaled its exchange and correlation empirically, partly to match semiconductors' measured band gaps, and this crystal may have been among those used.", "Our PAW files hold the 4f electrons of Nd in the core, as those of a trivalent ion, so its 4f moments and levels are left out unless a method treats that shell by name."]}, "values": {"band_gap_in_HLE17_in_eV": 3.13, "excess_of_the_least_direct_gap_over_the_band_gap_in_HLE17_in_eV": 0}, "structure": {"origin_choice": 2, "cell": {"a": 7.362, "c": 6.437}, "sites": [["Nd", "4a", 0, 0.75, 0.125], ["V", "4b", 0, 0.25, 0.375], ["O", "16h", 0, 0.0708, 0.2062]], "relaxed_in": "r²SCAN", "starting_structure": "a measured one from the Crystallography Open Database"}, "notes_on_the_results": {"notes": ["Band gap in HLE17, by VASP, on the structure that r²SCAN gave: 3.13 eV, direct, at Γ.", "Band gap in r²SCAN itself, by our DFT code in the ground state: 3.38 eV, direct, at Γ."]}, "run_times": {"this_calculation": ["VASP, HLE17 ground state and band-edge search (12 atoms, 45 k-points): 97 s on 16 vCPUs (AMD EPYC)."]}}